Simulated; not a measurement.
{"series": "Loss of CF3 from M(CF3)3 as a radical, in the gas", "what_changes": "the central atom, M", "about": "These values are gathered from the members' own records, and the series may have further members that aren't given here. A pair of members is compared in the methods that have both. The methods disagree on it if two put it in opposite orders, each by more than any stated margin, and it's otherwise too close to tell if one is within that margin. Signs are counted likewise. A percentage is null where the mean size is within the margin. Agreement between methods doesn't show that they're right.", "quantities": [{"quantity": "the reaction's enthalpy at 298 K, in kJ/mol", "methods_and_checks": ["Single points, in Gaussian bases, on PBE0-D3(BJ) structures, with shared vibrational and spin–orbit terms. CCSD(T) is in a triple-zeta basis, with MP2's correction to quadruple zeta. A member may never have been made. The check that follows covers only the members that are marked as within it. On 36 measured main-group bond enthalpies (nearly all to H, halogens or alkyls, and none of them to Ga or In), ωB97M-V is off by a mean of 10 kJ/mol (3.1%), and passes the marks that were set beforehand."], "members": [{"member": "B(CF3)3", "ωB97M-V": 431.7, "PBE0-D3(BJ)": 399.2, "r²SCAN-D4": 389.1, "ωB97M(2)": 425.1, "CCSD(T)": 420.9}, {"member": "Al(CF3)3", "ωB97M-V": 320.9, "PBE0-D3(BJ)": 288.0, "r²SCAN-D4": 281.1, "ωB97M(2)": 314.4, "CCSD(T)": 311.9}, {"member": "Ga(CF3)3", "ωB97M-V": 290.7, "PBE0-D3(BJ)": 269.4, "r²SCAN-D4": 261.6, "ωB97M(2)": 292.2, "CCSD(T)": 292.5}, {"member": "In(CF3)3", "ωB97M-V": 246.6, "PBE0-D3(BJ)": 221.6, "r²SCAN-D4": 211.2, "ωB97M(2)": 243.1, "CCSD(T)": 239.4}, {"member": "P(CF3)3", "note": "It's within the check.", "ωB97M-V": 297.4, "PBE0-D3(BJ)": 270.4, "r²SCAN-D4": 265.7, "ωB97M(2)": 294.3, "CCSD(T)": 286.7}, {"member": "As(CF3)3", "note": "It's within the check.", "ωB97M-V": 258.0, "PBE0-D3(BJ)": 240.8, "r²SCAN-D4": 238.7, "ωB97M(2)": 261.3, "CCSD(T)": 255.3}, {"member": "Sb(CF3)3", "note": "It's within the check.", "ωB97M-V": 229.5, "PBE0-D3(BJ)": 213.4, "r²SCAN-D4": 210.4, "ωB97M(2)": 230.9, "CCSD(T)": 226.0}, {"member": "Bi(CF3)3", "ωB97M-V": 198.8, "PBE0-D3(BJ)": 185.8, "r²SCAN-D4": 183.3, "ωB97M(2)": 199.4, "CCSD(T)": 196.9}], "agreement": {"margin": 4.0, "all methods": {"on_each_member's_sign": {"agree": 8, "disagree": 0}, "on_each_pair's_order": {"agree": 26, "disagree": 1, "too_close_to_tell": 1}}, "PBE0-D3(BJ) against ωB97M-V": {"on_each_member's_sign": {"agree": 8, "disagree": 0}, "on_each_pair's_order": {"agree": 27, "disagree": 0, "too_close_to_tell": 1}, "mean_difference": -23.1, "mean_absolute_difference_as_percent_of_the_mean_size": 8.1, "mean_absolute_difference_in_changes_between_members_as_percent_of_their_mean_size": 11.2}, "r²SCAN-D4 against ωB97M-V": {"on_each_member's_sign": {"agree": 8, "disagree": 0}, "on_each_pair's_order": {"agree": 27, "disagree": 0, "too_close_to_tell": 1}, "mean_difference": -29.1, "mean_absolute_difference_as_percent_of_the_mean_size": 10.2, "mean_absolute_difference_in_changes_between_members_as_percent_of_their_mean_size": 15.1}, "ωB97M(2) against ωB97M-V": {"on_each_member's_sign": {"agree": 8, "disagree": 0}, "on_each_pair's_order": {"agree": 27, "disagree": 0, "too_close_to_tell": 1}, "mean_difference": -1.61, "mean_absolute_difference_as_percent_of_the_mean_size": 1.2, "mean_absolute_difference_in_changes_between_members_as_percent_of_their_mean_size": 5.6}, "CCSD(T) against ωB97M-V": {"on_each_member's_sign": {"agree": 8, "disagree": 0}, "on_each_pair's_order": {"agree": 27, "disagree": 1}, "mean_difference": -5.5, "mean_absolute_difference_as_percent_of_the_mean_size": 2.1, "mean_absolute_difference_in_changes_between_members_as_percent_of_their_mean_size": 6.8}}}, {"quantity": "the length of the bond that breaks, in Å", "methods_and_checks": ["Relaxed in PBE0-D3(BJ), in the DFT code. On 33 measured gas-phase bond lengths, PBE0-D3(BJ) is off by a mean of 0.009 Å (0.5%), and passes the marks that were set beforehand."], "members": [{"member": "B(CF3)3", "PBE0-D3(BJ)": 1.604}, {"member": "Al(CF3)3", "PBE0-D3(BJ)": 2.02}, {"member": "Ga(CF3)3", "PBE0-D3(BJ)": 2.017}, {"member": "In(CF3)3", "PBE0-D3(BJ)": 2.219}, {"member": "P(CF3)3", "PBE0-D3(BJ)": 1.899}, {"member": "As(CF3)3", "PBE0-D3(BJ)": 2.021}, {"member": "Sb(CF3)3", "PBE0-D3(BJ)": 2.224}, {"member": "Bi(CF3)3", "PBE0-D3(BJ)": 2.316}]}]}